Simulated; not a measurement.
{"formula": "MgZn3O4", "space_group": "Cm", "property": "surface energy and band edges", "of": {"face": "(2 0 -1)", "terminations": ["Zn, with O at 0.55 Å beneath it as cut", "Zn, with O at 1.11 Å, O at 1.52 Å and Mg at 2.05 Å beneath it as cut"]}, "method": {"name": "r²SCAN on a slab", "program": "dft"}, "notes": ["The cut breaks 15.7 Zn–O (1.96 to 1.98 Å) bonds per nm², for the two new faces together.", "The slab's two sides differ, so its energy and stress are their means, and any pair of numbers is in the order of the terminations.", "The slab is bare and stoichiometric. A learned potential (PET-OMat) chose its cut.", "The remaining notes are on the crystal's structure and ground state.", "The gap of an oxide of Zn, Cd, In or tetravalent Sn in r²SCAN is often half the real one."], "caution": "Some of these results are doubtful; see the notes after them.", "structure": {"cell": {"a": 11.784, "b": 3.25, "c": 5.609, "beta": 118.43}, "sites": [["Mg", "2a", 0, 0, 0], ["Zn", "2a", 0.2474, 0, 0.9094], ["Zn", "2a", 0.4985, 0, 0.495], ["Zn", "2a", 0.7481, 0, 0.4147], ["O", "2a", 0.0565, 0, 0.7219], ["O", "2a", 0.3064, 0, 0.3042], ["O", "2a", 0.5571, 0, 0.2204], ["O", "2a", 0.8096, 0, 0.8084]], "relaxed_in": "r²SCAN", "starting_structure": "a calculated one from the Materials Project", "slab": {"atoms": 40, "thickness_A": 24.7, "surface_cell": {"a": 3.25, "b": 6.11, "gamma": 74.6}}}, "values": {"mean_surface_energy_J_per_m2": null, "ionisation_energy_eV": null, "electron_affinity_eV": null}, "ground_state": {"method": "r²SCAN", "program": "dft", "energy_above_hull_meV_per_atom": 25, "magnetic_order": "none"}, "notes_on_the_results": {"notes": ["As cut, the slab has an electric field inside, from a polar cut or from charge that passes between its sides, and it wasn't relaxed. Another termination of this face needn't have one. Such a field tilts a slab's levels, and makes its energy depend on its thickness. So its figures are unreliable, and none is given as a value."], "on_the_method": {"known_error": "None applies, since it gives no value."}}, "run_times": {"this_property": ["The learned potential PET-OMat, first guess at the structure, which DFT may not use (8 atoms): 8 s on 4 vCPUs (Intel Xeon).", "The learned potential PET-OMat, screening and relaxations of candidate slabs, 4 runs (at most 128 atoms): from 28 s (1 face) to 3.3 min (14 faces) on 16 vCPUs, summing to 5.1 min.", "r²SCAN single point, 12 runs: from 6 s (8 atoms, 120 k-points) to 97 s (48 atoms, 14 k-points, cell with vacuum) on 4 vCPUs, summing to 7.3 min.", "r²SCAN single point, 8 runs: from 16 s (56 atoms, 6 k-points, cell with vacuum) to 2.6 min (40 atoms, 153 k-points, cell with vacuum) on 16 vCPUs (AMD EPYC), summing to 7.7 min.", "r²SCAN relaxation in a fixed cell, 5 runs (cell with vacuum): from 10 s (32 atoms, 9 k-points, 5 steps) to 59 s (88 atoms, 6 k-points, 4 steps) on 16 vCPUs (AMD EPYC), summing to 2.2 min.", "r²SCAN relaxation in a fixed cell (56 atoms, 6 k-points, cell with vacuum, 4 steps): 64 s on 4 vCPUs (Intel Xeon 6975P-C).", "r²SCAN single point with band energies, 3 runs: from 5 s (8 atoms, 80 k-points, bands at 1 k-point) to 98 s (48 atoms, 16 k-points, bands at 20 k-points, cell with vacuum) on 4 vCPUs (AMD EPYC), summing to 1.8 min.", "r²SCAN single point with band energies, 2 runs (cell with vacuum): 54 s (48 atoms, 14 k-points, bands at 23 k-points) and 97 s (88 atoms, 8 k-points, bands at 22 k-points) on 16 vCPUs (AMD EPYC).", "HSE06 single point with band energies (8 atoms, 108 k-points, bands at 1 k-point): 15 s on 16 vCPUs (AMD EPYC).", "HSE06 single point, 3 runs (cell with vacuum): from 3.8 min (32 atoms, 4 k-points) to 12 min (56 atoms, 6 k-points) on 16 vCPUs (AMD EPYC), summing to 20 min.", "Together these used 11 vCPU-hours.", "These runs were for 5 cuts of its faces together."]}}